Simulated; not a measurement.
{"formula": "Li2Mn(SO4)2", "space_group": "P2_1/c", "property": "relaxed structure and formation energy", "method": {"name": "r²SCAN+U (U = 1.7 eV on Mn)", "program": "dft", "known_error": "On oxides and halides with a U in our tests, it missed measured formation enthalpies by 0.03 eV per atom and volumes by 1% on average. Its competing phases and elements may have used any of our builds. Put on one zero, their energies agreed within 0.13 meV per atom in nine of ten, but about one magnetic run in fifty ended in another state."}, "notes": ["A learned potential took the relaxation's first steps, and DFT finished it. No distortion of lower symmetry was looked for, except any that an order of spins or orbitals brings, so the crystal may be unstable against one.", "The hull is built from a list of measured and predicted phases of these elements, in the same method. Most of those were relaxed by a learned potential and then loosely by DFT, which in a few left the potential's cell as it was.", "The energies of the metals with a U, and of O₂, F₂ and Cl₂, each have a shift that is fitted to measured formation enthalpies.", "A label such as O1 counts that element's sites, in the structure's order.", "The formation energy is relative to bcc Li, Mn's fitted energy, orthorhombic S₈ and O₂'s fitted energy.", "Our list of phases has no other structure of this formula, so none was compared.", "In our tests on oxides of divalent Mn or Ni, the gap in r²SCAN with a U was mostly too narrow, by up to 1.8 eV.", "r²SCAN+U can choose the wrong magnetic order, or give one to a crystal that really has none."], "values": {"formation_energy_eV_per_atom": -2.003, "energy_above_hull_meV_per_atom": 0, "band_gap_eV": 5.25, "gap_is_direct": false, "least_direct_gap_eV": 5.3, "density_g_per_cm3": 2.75, "volume_Å3_per_atom": 12.11, "magnetic_order": "antiferromagnetic", "kind_of_order_is_decided_in_this_method": true, "net_moment_μB_per_formula_unit": 0.0, "dimensions_of_bonding": 3, "is_polar": false, "nearest_neighbours_Å": {"S–O": 1.47, "Li–O": 1.92, "Mn–O": 2.13}, "neighbours": {"Li": "5 O at 1.92 to 2.30 Å", "Mn": "6 O (2 at 2.13, 2 at 2.20 and 2 at 2.23 Å) [MnO₆ octahedron, angles 81 to 99°]", "S": "4 O (1 at 1.47, 2 at 1.48 and 1 at 1.49 Å)", "O1": "1 S at 1.47 Å and 2 Li at 1.92 and 1.97 Å", "O2 and O3": "1 S at 1.48 to 1.49 Å, 1 Li at 2.07 to 2.30 Å and 1 Mn at 2.13 to 2.20 Å", "O4": "1 S at 1.48 Å, 1 Li at 1.98 Å and 1 Mn at 2.23 Å"}, "shortest_distances_of_other_pairs_Å": {"Li–Li": 2.8, "Li–Mn": 3.2}, "lowest_mixture_of_other_formulas": [{"formula": "Li2SO4", "space_group": "P2_1/c", "share_of_atoms": 0.538, "formation_energy_eV_per_atom": -2.128, "structure_is_from": "the Materials Project"}, {"formula": "MnSO4", "space_group": "Cmcm", "share_of_atoms": 0.462, "formation_energy_eV_per_atom": -1.848, "structure_is_from": "the Materials Project"}], "energy_above_that_mixture_meV_per_atom": -4}, "measured": ["Measured: volume 12.13 Å³/atom (298 K, diffraction)."], "structure": {"cell": {"a": 4.991, "b": 8.321, "c": 8.852, "beta": 121.07}, "sites": [["Li", "4e", 0.0181, 0.1305, 0.6047], ["Mn", "2a", 0, 0, 0], ["S", "4e", 0.3315, 0.6976, 0.2984], ["O", "4e", 0.1768, 0.5857, 0.1494], ["O", "4e", 0.1914, 0.6392, 0.7456], ["O", "4e", 0.2886, 0.6467, 0.4449], ["O", "4e", 0.3295, 0.2037, 0.1372]], "relaxed_in": "r²SCAN+U (U = 1.7 eV on Mn)", "before_relaxation": {"source": "a calculated one from the Materials Project", "space_group": "P2_1/c", "cell": {"a": 5.056, "b": 8.436, "c": 9.034, "beta": 120.95}, "sites": [["Li", "4e", 0.0211, 0.1333, 0.6043], ["Mn", "2a", 0, 0, 0], ["S", "4e", 0.326, 0.6965, 0.2958], ["O", "4e", 0.175, 0.5855, 0.1487], ["O", "4e", 0.1914, 0.6406, 0.7432], ["O", "4e", 0.2749, 0.6475, 0.4379], ["O", "4e", 0.3355, 0.2005, 0.1367]]}}, "notes_on_the_results": {"notes": ["Through its 5 O, Li shares edges with 1 Li, 1 Mn and 1 S, and corners with 1 Mn and 3 S. Through its 6 O, Mn shares edges with 2 Li, and corners with 2 Li and 6 S. Through its 4 O, S shares an edge with 1 Li, and corners with 3 Li and 3 Mn.", "The relaxed crystal is itself among the listed phases, and the Materials Project or the COD lists a sample in its space group.", "Occupations of the d shells' natural orbitals, out of 1 for each spin, with U = 1.7 eV on Mn: Mn, majority 1.00 × 3, 0.99 × 2 and minority 0.08, 0.07, 0.02 × 3.", "The band gap is indirect, from the zone-boundary point k = (0.5, 0, 0) to Γ. The least direct gap lies at Γ. Here k is in the reciprocal axes of the conventional cell."]}, "run_times": {"relaxation_and_ground_state": ["The learned potential PET-OMat, first guess at the structure, which DFT may not use (26 atoms): 11 s on 4 vCPUs (AMD EPYC).", "r²SCAN+U single point, 10 runs (spin-polarised): from 8 s (26 atoms, 36 k-points) to 27 s (26 atoms, 144 k-points) on 16 vCPUs (AMD EPYC), summing to 2.2 min.", "r²SCAN+U relaxation (26 atoms, 36 k-points, spin-polarised, 6 steps): 16 s on 16 vCPUs (AMD EPYC).", "r²SCAN+U single point with band energies, 3 runs (26 atoms, 144 k-points, spin-polarised): from 23 s (bands at 17 k-points) to 64 s (bands at 131 k-points) on 16 vCPUs (AMD EPYC), summing to 2.2 min.", "Together these used 75 vCPU-minutes."]}}